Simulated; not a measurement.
{"formula": "Cs3CmF6", "space_group": "P2_1/c", "property": "relaxed structure and formation energy", "method": {"name": "r²SCAN", "program": "dft", "known_error": "On compounds of Pa to Cm in our tests, with or without rVV10, it missed over 50 measured formation enthalpies by 0.07 to 0.08 eV per atom and 147 volumes by 2.2% on average."}, "notes": ["DFT took every step of the relaxation. No distortion of lower symmetry was looked for, except any that an order of spins or orbitals brings, so the crystal may be unstable against one.", "The values with spin–orbit coupling rest on a further run, with no atom moved and the spins started along c. All the others leave it out. With Pa to Cm we haven't tested the coupling's effect on the formation energy against measurement, and it can differ much between functionals and between programs.", "The hull is built from a list of measured and predicted phases of these elements, in the same method. Most of those were relaxed by a learned potential and then loosely by DFT, which in a few left the potential's cell as it was.", "In our tests the cohesive energies of Th to Cm missed by up to 1 eV per atom.", "The density takes Cm's mass number as 247.", "A label such as Cs1 counts that element's sites, in the structure's order.", "The formation energy is relative to bcc Cs, antiferromagnetic distorted double hcp Cm and F₂ molecules.", "Nearly all the compounds of Cm from which the hull is built are copies of like elements' compounds, so a missing competing phase is likelier than usual.", "Curium has no stable isotope, so this crystal is radioactive.", "The gap of a halide in r²SCAN is typically 25 to 35% too narrow, by our tests.", "With spin–orbit coupling a gap in r²SCAN is usually too narrow, so it needn't be nearer the real one than the gap without.", "r²SCAN can choose the wrong magnetic order, or give one to a crystal that really has none."], "caution": "Some of these results are doubtful; see the notes after them.", "values": {"formation_energy_eV_per_atom": -3.438, "energy_above_hull_meV_per_atom": 18, "cohesive_energy_eV_per_atom": 4.55, "band_gap_eV": 4.15, "gap_is_direct": true, "least_direct_gap_eV": 4.15, "density_g_per_cm3": 5.08, "volume_Å3_per_atom": 24.86, "magnetic_order": "ferromagnetic", "kind_of_order_is_decided_in_this_method": false, "net_moment_μB_per_formula_unit": 7.0, "formation_energy_with_spin_orbit_eV_per_atom": -3.428, "band_gap_with_spin_orbit_eV": 3.4, "dimensions_of_bonding": 3, "is_polar": false, "nearest_neighbours_Å": {"Cm–F": 2.28, "Cs–F": 2.9}, "neighbours": {"Cs1": "6 F (2 at 2.90, 2 at 2.94 and 2 at 2.99 Å) [CsF₆ octahedron, angles 84 to 96°]", "Cs2": "8 F at 2.96 to 3.74 Å [1 more F at 4.19 Å]", "Cm": "6 F (4 at 2.28 and 2 at 2.29 Å) [CmF₆ octahedron]", "F1": "1 Cm at 2.28 Å and 4 Cs at 2.90 to 3.49 Å", "F2": "1 Cm at 2.29 Å and 4 Cs (3 at 2.98 to 3.19 and 1 at 3.74 Å)", "F3": "1 Cm at 2.28 Å and 3 Cs (1 at 2.94, 1 at 2.96 and 1 at 3.03 Å)"}, "lowest_mixture_of_other_formulas": [{"formula": "Cs2CmF5", "space_group": "Pnma", "share_of_atoms": 0.8, "formation_energy_eV_per_atom": -3.606, "structure_is_by_analogy": true}, {"formula": "CsF", "space_group": "Fm-3m", "share_of_atoms": 0.2, "formation_energy_eV_per_atom": -2.856, "structure_is_from": "the Materials Project"}], "energy_above_that_mixture_meV_per_atom": 18}, "structure": {"cell": {"a": 6.966, "b": 7.23, "c": 12.032, "beta": 124.87}, "sites": [["Cs", "2a", 0, 0, 0], ["Cs", "4e", 0.2306, 0.0463, 0.7466], ["Cm", "2d", 0.5, 0, 0.5], ["F", "4e", 0.1921, 0.1757, 0.4554], ["F", "4e", 0.2612, 0.7465, 0.4304], ["F", "4e", 0.3911, 0.0553, 0.2847]], "relaxed_in": "r²SCAN", "before_relaxation": {"source": "a guess, made by putting other elements into another crystal's structure, with its cell estimated from like compounds, by learned potentials and a fit to DFT's volumes", "space_group": "P2_1/c", "cell": {"a": 6.95, "b": 7.199, "c": 12.008, "beta": 125.03}, "sites": [["Cs", "2a", 0, 0, 0], ["Cs", "4e", 0.2344, 0.0438, 0.748], ["Cm", "2d", 0.5, 0, 0.5], ["F", "4e", 0.1957, 0.1735, 0.4537], ["F", "4e", 0.2697, 0.7477, 0.4351], ["F", "4e", 0.3906, 0.0494, 0.2874]]}}, "notes_on_the_results": {"notes": ["The lowest orders that were compared lie within 1 meV per magnetic atom of each other, so in this method the crystal would order only below about 10 K, if at all, unless other pairs of spins couple more strongly.", "Another structure of this formula, one built by analogy with a form of Cs₃PuF₆, in space group C2/m, lies 5 meV per atom above the crystal, which counts as a tie, and has nearly the same volume.", "The relaxed crystal is itself among the listed phases, one built by analogy with a form of Cs₃SmF₆.", "The magnetic order is undecided, since the lowest states are too close to rank with confidence.", "The gap depends on the order: in r²SCAN and on the same k-points, another state, with opposed spins and no net moment, has a gap that is 0.06 eV wider.", "The band gap is direct, at Γ. Both edges of the gap belong to the majority spin. The valence bands are as high at the zone-boundary point k = (0.5, 0.5, −0.5), to within 0.01 eV. Here k is in the reciprocal axes of the conventional cell."]}, "run_times": {"relaxation_and_ground_state": ["r²SCAN single point, 4 runs (20 atoms, 24 k-points, spin-polarised): from 45 s (light settings) to 86 s on 4 vCPUs (Intel Xeon), summing to 4.1 min.", "r²SCAN single point, 9 runs (spin-polarised): from 10 s (20 atoms, 24 k-points, light settings) to 85 s (20 atoms, 90 k-points) on 16 vCPUs, summing to 7.4 min.", "r²SCAN relaxation (20 atoms, 24 k-points, spin-polarised, 8 steps): 54 s on 16 vCPUs (AMD EPYC).", "r²SCAN single point with band energies, 3 runs (20 atoms, spin-polarised): from 42 s (18 k-points, bands at 16 k-points) to 95 s (90 k-points, bands at 53 k-points) on 16 vCPUs (Intel Xeon), summing to 3.2 min.", "r²SCAN+SOC single point with band energies, 2 runs (20 atoms, 18 k-points): 1.7 min (bands at 16 k-points) and 28 min (with a search for the band edges over many further k-points) on 16 vCPUs.", "Together these used 11 vCPU-hours."]}}